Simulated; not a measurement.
{"formula": "MnRh5Se8", "space_group": "F-43m", "property": "effective masses", "method": {"name": "r²SCAN without spin–orbit coupling or phonons, as the bare bands' conductivity masses, averaged over each edge's carriers at 300 K", "program": "The DFT code and BoltzTraP2 26.3.1", "known_error": "We have no test on magnets, whose masses depend strongly on the functional."}, "notes": ["The distance to the next band is the least at one k-point, among the states within 0.1 eV of the edge.", "A density-of-states mass is that of one band with both spins which would hold as many carriers.", "The moments are held in their order, which a real crystal may have lost at 300 K. Another order, even of nearly the same energy, can halve or double a heavy mass.", "The remaining notes are on the crystal's structure and ground state.", "r²SCAN can choose the wrong magnetic order, or give one to a crystal that really has none."], "caution": "Some of these results are doubtful; see the notes after them.", "values": {"electron_mass_mₑ": 0.86, "electron_density_of_states_mass_mₑ": 0.76, "effective_density_of_conduction_states_at_300_K_per_cm3": 1.7e+19, "conduction_bottom_at": "X", "distance_to_the_next_conduction_band_of_its_spin_eV": 0.12, "distance_to_the_conduction_bottom_of_the_other_spin_eV": 0.43, "hole_mass_mₑ": 1.1, "hole_density_of_states_mass_mₑ": 2.7, "effective_density_of_valence_states_at_300_K_per_cm3": 1.1e+20, "valence_top_at": "W", "distance_to_the_next_valence_band_of_its_spin_eV": 0.0, "distance_to_the_valence_top_of_the_other_spin_eV": 0.03}, "structure": {"cell": {"a": 10.426}, "sites": [["Mn", "4a", 0, 0, 0], ["Rh", "4c", 0.25, 0.25, 0.25], ["Rh", "16e", 0.6245, 0.6245, 0.6245], ["Se", "16e", 0.386, 0.386, 0.386], ["Se", "16e", 0.8633, 0.8633, 0.8633]], "relaxed_in": "r²SCAN", "starting_structure": "a calculated one from the Alexandria database"}, "ground_state": {"method": "r²SCAN", "program": "dft", "energy_above_hull_meV_per_atom": 42, "magnetic_order": "ferrimagnetic"}, "notes_on_the_results": {"notes": ["HSE06 puts the valence top at L, so the holes' masses may differ from these.", "The gap of these bands, 0.11 eV, is well under HSE06's, 0.62, but HSE06 can overstate the gaps of such compounds, so either may be the nearer.", "The real crystal may be a metal, without these band edges.", "The remaining notes are on the crystal's structure and ground state.", "Calculated moments can open a gap as narrow as this crystal's in one that is really a metal, as r²SCAN's do in TaSe₂, though a real gap may also be wider.", "The ground state leaves out spin–orbit coupling, which is strong on Rh, and can change or remove the moments, and with them the order and any gap."]}, "run_times": {"this_property": ["r²SCAN single point with band energies (14 atoms, 5×5×5 k-mesh, bands at 16 k-points, spin-polarised): 47 s on 4 vCPUs (AMD EPYC).", "r²SCAN single point with band energies, 5 runs (14 atoms, 5×5×5 k-mesh, spin-polarised): from 40 s (bands at 88 k-points) to 2.3 min (bands at 320 k-points) on 16 vCPUs (AMD EPYC), summing to 7.0 min.", "BoltzTraP2, band interpolation and Boltzmann transport (14 atoms, 11 bands, 526 irreducible k-points): 15 s on 4 vCPUs (Intel Xeon).", "Together these used 1.9 vCPU-hours."]}}